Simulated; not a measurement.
{"formula": "Nb2Mn3Ni", "space_group": "R-3m", "property": "magnetic ground state among collinear orders", "method": {"name": "r²SCAN", "program": "dft", "known_error": "On metals of V to Ni other than oxides and halides in our tests, it told rightly whether a magnet has a net moment or is an antiferromagnet in 82 of 96, made strong magnets' net moments 14% too large on average, and gave moments to 13 of 22 that have no magnetic order. Its competing phases and elements may have used any of our builds. Put on one zero, their energies agreed within 0.13 meV per atom in nine of ten, but about one magnetic run in fifty ended in another state."}, "notes": ["The moments are spins alone, and a site's is that within a sphere whose radius is about 0.4 of its atom's shortest bond.", "Plain r²SCAN's moments in the antiferromagnetic metals that we tested were about right where the measured ones are large, but 1 to 2 μB too high where those are about 2 μB or less. Plain r²SCAN also gives moments, small or large, to many metals that have no magnetic order.", "r²SCAN's large moments on Mn made several metals' volumes over 5% too large in our tests."], "caution": "Some of these results are doubtful; see the notes after them.", "structure": {"cell": {"a": 4.958, "c": 12.011}, "sites": [["Nb", "6c", 0, 0, 0.376], ["Mn", "9d", 0.5, 0, 0.5], ["Ni", "3a", 0, 0, 0]], "relaxed_in": "r²SCAN", "starting_structure": "a calculated one from the Alexandria database"}, "values": {"magnetic_order": "antiferromagnetic", "kind_of_order_is_decided_in_this_method": true, "net_moment_μB_per_formula_unit": 0.0, "site_moments_μB": {"Nb": [0.26, -0.26], "Mn": [3.03, -3.03, 2.98, -2.98], "Ni": [0.1, -0.1]}, "list_of_orders": [{"order": "spins opposed in 2/3 of the Mn–Mn pairs at 2.53 Å, 1/3 at 4.19 Å and 2/3 at 4.38 Å", "energy_meV_per_magnetic_atom": -41}, {"order": "the ground state's order (spins opposed in 2/3 of the Mn–Mn pairs at 2.53 Å, 1/3 at 4.19 Å and 1/3 at 4.38 Å)", "energy_meV_per_magnetic_atom": -18.6}, {"order": "parallel spins on Mn with Nb opposed", "energy_meV_per_magnetic_atom": 0}, {"order": "spins opposed in 2/3 of the Mn–Mn pairs at 2.53 Å, 2/3 at 4.19 Å and 2/3 at 4.38 Å", "energy_meV_per_magnetic_atom": 0.6}]}, "ground_state": {"method": "r²SCAN", "program": "dft", "energy_above_hull_meV_per_atom": 38}, "notes_on_the_results": {"notes": ["By their coarse meshes of k-points, the list's energies can be several meV off.", "Another structure of this formula, one from Alexandria in space group P6_3/mmc, lies 7 meV per atom below the crystal.", "Spins are opposed in 2/3 of the Mn–Mn pairs at 2.48 Å. The spins form (110) layers 1.2 Å apart, two up and two down.", "This is the lowest state found from nine collinear starts. The list's distances and energies, per Mn, are from rougher runs with fewer k-points, on the structure relaxed from parallel spins. With the two compared states relaxed and with the full k-points, this state lies 82 meV per Mn below the state whose large Mn spins are parallel. The order that is lowest in the list ends 1.3 meV per Mn above this one. The list leaves out further states, from +3.2 up.", "By our own fit to the orders' energies, the couplings compete. So a non-collinear order, which this search leaves out, may be lower.", "In its magnetic order, a distortion strains the crystal by up to 0.6% and shifts atoms by up to 0.09 Å, which is averaged out in the structure that is given."]}}